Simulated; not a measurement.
{"formula": "CaMnRhAs2", "space_group": "I-4m2", "property": "magnetic moments under pressure", "method": {"name": "r²SCAN, from cells of slightly less and more volume with the shape and atoms relaxed, at 0 K", "program": "dft", "known_error": "In our tests of r²SCAN on three strongly magnetic metals, the net moment's fall with pressure was within 12% of the measured one in two of them, but three times too small in YFe₂, and in 29 crystals whose d ln m/d ln V was 1 or more, another meta-GGA found no magnetic order in half, and typically differed by a factor of two in the rest."}, "notes": ["The remaining notes are on the crystal's structure and ground state.", "r²SCAN can give a metal moments that are too large, or that the real one lacks, and can choose the wrong order."], "caution": "The crystal's structure or ground state is in some doubt; see the notes after the results.", "structure": {"cell": {"a": 4.016, "c": 11.608}, "sites": [["Ca", "2a", 0, 0, 0], ["Mn", "2c", 0, 0.5, 0.25], ["Rh", "2d", 0, 0.5, 0.75], ["As", "4e", 0, 0, 0.3765]], "relaxed_in": "r²SCAN", "starting_structure": "a calculated one from the Alexandria database"}, "values": {"log_moment_slope_with_log_volume": 0.35, "hydrostatic_bulk_modulus_GPa": 66.6}, "ground_state": {"method": "r²SCAN", "program": "dft", "energy_above_hull_meV_per_atom": 97, "magnetic_order": "antiferromagnetic"}, "notes_on_the_results": {"notes": ["With 2% less and more volume (steps of 0.02 in ln V), and the shape and atoms relaxed, in the same magnetic order, the pressure changes by +1.35 and −1.31 GPa, which is a bulk modulus of 66.6 GPa. Each 1% of volume changes a by 0.13% and c by 0.75%.", "The integral of the spin density's size, which is 0.87 μB per atom, changes by −0.71% when squeezed and by +0.69% when stretched, so d ln m/d ln V is 0.35.", "The remaining notes are on the crystal's structure and ground state.", "In its magnetic order, a distortion strains the crystal by up to 0.4% and shifts atoms by up to 0.02 Å, which is averaged out in the structure that is given."]}, "run_times": {"this_property": ["r²SCAN relaxation in a fixed cell, 9 runs (10 atoms, 480 k-points, spin-polarised): from 31 s (2 steps) to 5.3 min (5 steps) on 16 vCPUs, summing to 21 min."]}}